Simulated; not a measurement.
{"formula": "LiPtI4", "space_group": "P2_1/c", "property": "electric field gradients and quadrupole couplings", "method": {"name": "r²SCAN+rVV10", "program": "dft", "known_error": "In our tests on 74 crystals, none a known magnet or with a U, 83 quadrupole couplings lay typically 10% from the measured ones, but small ones can be far off, and in four salts with nearly degenerate d orbitals Fe's Mössbauer splittings were mostly 1.6 to 3 times too large."}, "notes": ["The gradients are for atoms at rest. Vzz is the tensor's principal value of largest size. A coupling is the size of eQVzz/h, for the isotope's tabulated quadrupole moment Q (Stone, IAEA, INDC(NDS)-0833, 2021). A site's number counts its element's sites in the structure's order.", "Spin–orbit coupling is left out, which can move the gradients at and beside Pt and I. In our tests it moved some heavy elements' by next to nothing, and Bi's in Bi₂Se₃ by over half.", "The remaining notes are on the crystal's structure and ground state.", "Without a U, the gap in r²SCAN+rVV10 of a compound with moments on an open d shell can be several times too narrow.", "The magnetic orders were compared without spin–orbit coupling, which is strong on Pt, and can change which is lowest.", "r²SCAN+rVV10 can choose the wrong magnetic order, or give one to a crystal that really has none."], "caution": "The crystal's structure or ground state is in some doubt; see the notes after the results.", "structure": {"cell": {"a": 7.02, "b": 4.122, "c": 13.221, "beta": 101.76}, "sites": [["Li", "2a", 0, 0, 0], ["Pt", "2d", 0.5, 0, 0.5], ["I", "4e", 0.1459, 0.0013, 0.3772], ["I", "4e", 0.3879, 0.0497, 0.1206]], "relaxed_in": "r²SCAN+rVV10", "starting_structure": "a calculated one from the Alexandria database"}, "values": {"sites": {"Li": {"Vzz_1e21_V_per_m2": 0.02, "asymmetry": 0.51, "isotope": "7Li", "quadrupole_coupling_size_MHz": 0.019, "highest_NQR_line_MHz": 0.01}, "Pt": {"Vzz_1e21_V_per_m2": null}, "I1": {"Vzz_1e21_V_per_m2": 69.6, "asymmetry": 0.06, "Vzz_axis": "towards a neighbouring Pt", "isotope": "127I", "quadrupole_coupling_size_MHz": 1157, "highest_NQR_line_MHz": 347}, "I2": {"Vzz_1e21_V_per_m2": -53.5, "asymmetry": 0.75, "Vzz_axis": "towards a neighbouring Li", "isotope": "127I", "quadrupole_coupling_size_MHz": 889, "highest_NQR_line_MHz": 245}}}, "ground_state": {"method": "r²SCAN+rVV10", "program": "dft", "energy_above_hull_meV_per_atom": 53, "magnetic_order": "antiferromagnetic"}, "notes_on_the_results": {"notes": ["In 10²¹ V/m², Vzz comes out as +2.1 (asymmetry 0.46) at Pt. That isn't given as a value, since it's what is left of large parts that cancel, on which our codes have disagreed.", "By Löwdin's projections, I1's p orbital along the axis of Vzz holds 1.48 electrons, and the two across it 1.93 each on average; I2's p orbital along the axis of Vzz holds 1.93 electrons, and the two across it 1.61 each on average. These counts move charge from anions to cations, so they compare only between sites with like neighbours, and to about 0.03 electron. In our tests such counts followed large changes of a gradient, but not always those of about 10%.", "The gradients are those of the magnetic state, whose order, uneven filling of the orbitals or slight distortion can give a site a gradient or an asymmetry that the structure's symmetry forbids. Where it makes a site's atoms differ, the largest is given. Vzz runs from −53.5 to −51.9 at I2 and from +1.85 to +2.10 at Pt. An NQR line leaves out the hyperfine field of that order, which would split it.", "The remaining notes are on the crystal's structure and ground state.", "In its magnetic order, a distortion shifts atoms by up to 0.01 Å, which is averaged out in the structure that is given.", "The ground state's band edges weren't searched for again with spin–orbit coupling, so its gap with that may be too wide."]}, "run_times": {"this_property": ["r²SCAN+rVV10 single point with electric field gradients (48 atoms, 36 k-points, spin-polarised): 9.4 min on 16 vCPUs (Intel Xeon).", "r²SCAN+rVV10 single point (48 atoms, 36 k-points, spin-polarised): 6.5 min on 16 vCPUs (Intel Xeon).", "Together these used 4.2 vCPU-hours."]}}